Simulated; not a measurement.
{"formula": "Ca2PtAl3", "space_group": "P6_3/mmc", "property": "plasma frequency and Fermi velocity", "method": {"name": "r²SCAN", "program": "The DFT code and BoltzTraP2 26.3.1", "known_error": "In our tests on 28 metals, its plasma frequencies missed the measured ones by 13% in the median and were mostly too high, most of all in the magnets Fe and FeSn, at 1.7 and 2.6 times the measured."}, "notes": ["BoltzTraP2 interpolated the bands from 1188 irreducible k-points. The sums over the Fermi surface are at 300 K, without spin–orbit coupling. The plasma frequency is Drude's, unscreened. All electrons are taken to have one mean free path λ, which isn't calculated. Correlations that make electrons heavier are left out."], "structure": {"cell": {"a": 5.591, "c": 8.748}, "sites": [["Ca", "4f", "1/3", "2/3", 0.0569], ["Pt", "2a", 0, 0, 0], ["Al", "6h", 0.8376, 0.6752, 0.25]], "relaxed_in": "r²SCAN", "starting_structure": "a calculated one from the Alexandria database"}, "values": {"plasma_frequency_eV": 3.5, "rms_fermi_velocity_1e5_m_per_s": 4.88, "resistivity_times_mean_free_path_1e-16_ohm_m2": 21.1, "lowest_plasma_frequency_eV": 3.08, "highest_plasma_frequency_eV": 3.69, "resistivity_times_mean_free_path_along_best_axis_1e-16_ohm_m2": 20.6, "resistivity_times_mean_free_path_along_worst_axis_1e-16_ohm_m2": 22.1}, "ground_state": {"method": "r²SCAN", "program": "dft", "energy_above_hull_meV_per_atom": 0, "magnetic_order": "none"}, "notes_on_the_results": {"notes": ["The plasma frequency is 3.69 eV in the ab plane and 3.08 along c, with a root mean square of 3.50. On their own k-mesh, these sums have 0.39 states per eV and atom at the Fermi level.", "The resistivity times λ is 20.6 × 10⁻¹⁶ Ω m² in the ab plane and 22.1 along c, with a harmonic mean of 21.1."]}, "run_times": {"this_property": ["r²SCAN single point with band energies (12 atoms, 245 k-points, bands at 48 k-points): 23 s on 4 vCPUs (AMD EPYC).", "r²SCAN single point with band energies, 8 runs (12 atoms, 245 k-points): from 10 s (bands at 320 k-points) to 33 s (bands at 1,188 k-points) on 16 vCPUs (AMD EPYC), summing to 2.2 min.", "BoltzTraP2, band interpolation and Boltzmann transport, 5 runs (12 atoms, 6 bands): from 4 s (48 irreducible k-points) to 14 s (1,188 irreducible k-points) on 4 vCPUs (AMD EPYC), summing to 33 s.", "Together these used 40 vCPU-minutes."]}}